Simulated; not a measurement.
{"formula": "LaPdAgIn", "space_group": "R3m", "property": "orbital make-up of the electronic states", "method": {"name": "r²SCAN, with Löwdin's projections of the states", "program": "our DFT code", "known_error": "In our tests on 61 crystals, our DFT code and VASP agreed within 0.05 eV on a centre and 1 point on a share nine times in ten, but another choice of orbitals often changes a share by 10 to 60% of itself, and typically moves a centre by 0.1 eV, or by 0.3 for an early metal's d and 0.7 for a metal's p."}, "notes": ["Our DFT code projects the states on free atoms' orbitals, made orthogonal by Löwdin's method, and our own script averages over energy, so counts and shares are approximate.", "A shell's centre is the mean energy of the middle 80% of its filled states, over all its element's atoms, and its marks are the means around their 10% and 90% points. Its count includes its share of the bonds, so a formally empty shell has one too.", "Energies are from the Fermi level, and states are counted down to −12 eV, or −17 for La 5d, In 5s and In 5p. A shell may have gaps between its marks, so its centre is a mean and needn't be a level. Weight in a distant band can pull a mark far out, and the centre too.", "Densities of states are of both spins, and are converged to about 5%, except beside narrow peaks and in dips. Those at the Fermi level are averaged over about 0.1 eV, so beside a steep edge they take in its tail.", "The rest of the states lies in shells that aren't named, such as most elements' outer s, or in no orbital, as between the atoms. Most metals' empty p shells aren't projected on, so their neighbours' counts and shares take in part of that weight.", "The d shell of La is wide enough to take in part of the neighbours' states, so its weight in the filled states and at the Fermi level can be too high.", "The f shell of La is empty in the free atom, so its count is mixed in from other states, and its weight in the filled states and at the Fermi level depends much on the projection.", "These states are calculated without spin–orbit coupling, which would split In 5p."], "values": {"filled_shells": {"La 5d": {"electrons_per_atom": 2.1, "centre_eV": -2.23, "lower_mark_eV": -5.7, "upper_mark_eV": -0.2}, "La 4f": {"electrons_per_atom": 0.2, "centre_eV": -2.04, "lower_mark_eV": -4.9, "upper_mark_eV": -0.1}, "Pd 4d": {"electrons_per_atom": 9.3, "centre_eV": -3.0, "lower_mark_eV": -4.2, "upper_mark_eV": -2.1}, "Ag 4d": {"electrons_per_atom": 9.7, "centre_eV": -5.07, "lower_mark_eV": -5.5, "upper_mark_eV": -4.0}, "In 5s": {"electrons_per_atom": 1.2, "centre_eV": -5.81, "lower_mark_eV": -7.0, "upper_mark_eV": -2.0}, "In 5p": {"electrons_per_atom": 2.3, "centre_eV": -2.09, "lower_mark_eV": -4.9, "upper_mark_eV": -0.2}}, "states_at_the_fermi_level_per_eV_per_atom": 0.93, "mean_states_per_eV_per_atom_in_ranges_from_the_fermi_level": {"−1.5 to 0 eV": 0.52, "−0.3 to 0 eV": 0.83, "0 to 0.3 eV": 0.46, "0 to 1.5 eV": 0.51}, "shares_at_the_fermi_level_percent": {"La 5d": 37, "In 5p": 37, "Pd 4d": 11, "La 4f": 3, "Ag 4d": 2, "In 5s": 1, "the rest": 9}, "states_at_the_fermi_level_per_eV_per_atom_of_its_element": {"La 5d": 1.38, "La 4f": 0.12, "Pd 4d": 0.41, "Ag 4d": 0.092, "In 5s": 0.031, "In 5p": 1.37}}, "structure": {"cell": {"a": 4.781, "c": 14.246}, "sites": [["La", "3a", 0, 0, 0], ["Pd", "3a", 0, 0, 0.2005], ["Ag", "3a", 0, 0, 0.7808], ["In", "3a", 0, 0, 0.5268]], "relaxed_in": "r²SCAN", "starting_structure": "a calculated one from the Alexandria database"}, "ground_state": {"method": "r²SCAN", "program": "our DFT code", "energy_above_hull_meV_per_atom": 72, "magnetic_order": "none"}, "notes_on_the_results": {"notes": ["Within 1.5 eV of the Fermi level the density of states, per eV and atom and averaged over about 0.1 eV, is highest (1.01) at −0.05 eV. It stays above half of that from −0.33 to +0.13 eV. Within 1.5 eV of the Fermi level it is lowest (0.22) at +0.30 eV."]}, "run_times": {"this_property": ["Our DFT code, r²SCAN single point with density of states (4 atoms, 9×9×9 k-mesh, 17×17×17 k-mesh for the density of states): 69 s on 4 vCPUs (Intel Xeon)."]}}